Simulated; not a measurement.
{"fragment": "CH2CO", "formula": "C2H2O", "face": "Co(0001)", "about": "Part of a network of reactions for the thermal atomic layer deposition of Co on itself. The slab was cut from the crystal at rev-vdW-DF2's lattice (a = 2.478, c = 4.003 Å), and is 6.0 Å thick, with its lowest 50% of atoms held. It's a magnet in rev-vdW-DF2, with up to 1.7 μB on an atom, and the learned potentials that proposed its structures take no spin. In rev-vdW-DF2's tests of this slab with Cl, CO and an adatom, a finer k-mesh than the energies' moved an energy of adsorption by up to 0.02 eV (1.2%), a wider cell (where the site was the same) by 0.01 eV (0.7%), and more held layers by 0.02 eV (0.9%), where the percentages are of those energies' mean size. r²SCAN+rVV10 makes the clean slab a stronger magnet than rev-vdW-DF2 does (1.80 μB an atom against 1.67), and can stand apart on it: counted from CH₄ and H₂, it puts a C atom 0.67 eV higher, against at most 0.13 on the pure metals without spin.", "method": "Plane-wave PAW DFT. rev-vdW-DF2 made the structures and vibrations, from starts that learned potentials proposed, and r²SCAN+rVV10, optB88-vdW and RPBE are single points on those structures. optB88-vdW is close kin to rev-vdW-DF2, so their agreement shows little, and RPBE has no dispersion, so it binds large fragments too weakly. A star marks what is adsorbed. Each fragment is alone in its cell on a clean face, where a film that grows is crowded and rough. Energies are electronic, with no zero-point energy unless they say so. The slab is Co64, with its lowest 32 atoms held, in a cell of 0.85 nm² by 22.5 Å, with a dipole correction. Its k-mesh is 2×2 shifted for structures and 3×3 shifted for energies, which are extrapolated from a Gaussian smearing of 0.2 eV. Each energy had a search for lower electronic states. rev-vdW-DF2's also tested for a magnet, and the other methods have spin only where it found one. Free molecules and solids were relaxed in rev-vdW-DF2 too, in cells and meshes of their own, and each method has one cutoff for them and the slab. Atoms count as bonded within 1.22 times the sum of their covalent radii plus 0.1 Å, and hollows of different stacking aren't told apart. Wavenumbers are with the slab held still, so by the reduced mass the stretch of a bond to one of its atoms is too low, by up to about half where that atom is much the lighter.", "search": "The learned potential PET-MAD relaxed 112 starts, which were made by docking it at random sites. It then tried 64 changes to the lowest. Another learned potential relaxed 144 more starts. DFT relaxed 5 of the proposed structures.", "known_errors": ["Against 9 binding energies of H, O and small molecules on Ru, Rh and Ir, derived from measurements, the mean absolute error was 0.33 eV (29% of the mean size) in rev-vdW-DF2, 0.49 (43%) in r²SCAN+rVV10, 0.33 (29%) in optB88-vdW and 0.29 (25%) in RPBE. In rev-vdW-DF2, all of them were too strong. RPBE's error is mostly that of NH₃ and two alkanes, which it binds too weakly or not at all. In rev-vdW-DF2, 7 differences between them of over 0.2 eV (0.61 on average) were 25% off, and 100% had the right sign. So rev-vdW-DF2 missed our pass mark (0.2 eV and 25%, with differences under 50% off and 85% right in sign). Trends between faces are barely tested. No measured case had a halogen, a precursor or a large ligand, or was on Mo or a compound.", "A random 75 early fragments were searched again, about three times as hard and from another seed. In rev-vdW-DF2 that found a state over 0.1 eV lower (3% of a mean formation energy) in 6 of them, by at most 0.8 eV. The larger ones among them had had about 50 to 65 starts on PET-MAD, where later ones have 112."], "first_starts_that_became_something_else_on_PET-MAD": {"CHCO* + H*": 4}, "adsorption_energy_eV": {"reaction": "CH2CO(g) → CH2CO*", "rev-vdW-DF2": -1.44, "r²SCAN+rVV10": -1.46, "optB88-vdW": -1.35, "RPBE": -0.37, "range": "1.09 eV, 94% of their mean size (0.11 eV without RPBE)", "signs": "agree"}, "formation_energy_eV": {"reaction": "2 CH4(g) + H2O(g) → CH2CO* + 4 H2(g)", "rev-vdW-DF2": 2.42, "r²SCAN+rVV10": 2.83, "optB88-vdW": 2.43, "RPBE": 3.58, "range": "1.16 eV, 41% of their mean size (0.41 eV without RPBE)", "signs": "agree"}, "desorption": {"about": "Whole, by detailed balance with an ideal gas, assuming that every collision sticks with no barrier, on 15 sites a nm². It may react sooner. The adsorbate's atoms vibrate harmonically on a rigid slab, with imaginary modes and those under 50 cm⁻¹ raised to that, which understates the entropy of what is loosely bound.", "°C": [200, 300, 400], "rev-vdW-DF2_zero_point_change_on_adsorbing_eV": 0.03, "free_energy_of_adsorption_at_10_Pa_eV": {"rev-vdW-DF2": [-0.14, 0.13, 0.39], "r²SCAN+rVV10": [-0.16, 0.11, 0.37], "optB88-vdW": [-0.05, 0.22, 0.48]}, "log10_rate_constant_per_s": {"rev-vdW-DF2": [2.6, 5.2, 7.0], "r²SCAN+rVV10": [2.4, 5.0, 6.8], "optB88-vdW": [3.6, 6.0, 7.6], "range": [1.2, 1.0, 0.8]}, "unbound_at_this_structure_or_too_weakly_bound_for_a_rate_in": ["RPBE"]}, "in_rev-vdW-DF2": {"bonded": "C to 2 Co; C to 3 Co; O to 1 Co", "bonds_to_the_slab_Å": {"C1–Co(s)": [2.09, 2.36], "C4–Co(s)": [1.92, 2.07, 2.33], "O5–Co(s)": [1.97]}, "own_bonds_Å": {"C1–H2": 1.1, "C1–H3": 1.12, "C1–C4": 1.44, "C4–O5": 1.29}, "bader_charge_e": -0.72, "bader_charges_e": {"C1": -0.23, "H2": 0.07, "H3": 0.02, "C4": 0.45, "O5": -1.03}, "work_function_eV": {"clean": 5.21, "with_it": 5.07}, "d_band_centre_of_the_bonded_atoms_when_clean_eV": -1.39, "moment_of_the_cell_μB": {"clean": 106.89, "with_it": 105.45}, "largest_move_of_a_slab_atom_Å": 0.13, "wavenumbers_cm-1": "117 169 181 264 331 388 558 647 860 929 1017 1323 1380 2760 3007", "poses_and_their_eV_above_it_on_the_structures_mesh": [["C to 2 Co; C to 3 Co; O to 1 Co", 0.0], ["C to 2 Co; C to 3 Co; O to 1 Co", 0.04], ["C to 3 Co; C to 1 Co", 0.05], ["C to 1 Co; C to 3 Co; O to 2 Co", 0.13]], "structure_Å": "C1 0.00 0.00 1.88; H2 0.46 0.63 2.65; H3 -1.11 -0.04 2.00; C4 0.62 -1.25 1.51; O5 1.72 -1.74 1.98; Co(s) -1.47 0.13 0.04; Co(s) 0.97 0.15 0.03; Co(s) -0.25 -2.08 0.02; Co(s) 2.29 -2.07 0.12"}, "run_times": ["a search for a fragment's poses with the learned potential PET-MAD (69 atoms): 404 s on 16 vCPUs (AMD EPYC).", "relaxations with a learned potential, and not DFT (69 atoms): 20 s on one shared H100.", "rev-vdW-DF2 relaxation of a slab, 6 runs (64 to 69 atoms): 82 to 401 s each on 16 vCPUs (AMD EPYC, Intel Xeon).", "rev-vdW-DF2 single point on a slab, with a search for lower electronic states, 4 runs (64 to 69 atoms): 127 to 294 s each on 16 vCPUs (AMD EPYC, Intel Xeon).", "r²SCAN+rVV10 single point on a slab, with a search for lower electronic states, 2 runs (64 to 69 atoms): 241 to 282 s each on 16 vCPUs (AMD EPYC).", "optB88-vdW single point on a slab, with a search for lower electronic states, 2 runs (64 to 69 atoms): 201 to 277 s each on 16 vCPUs (AMD EPYC, Intel Xeon).", "RPBE single point on a slab, with a search for lower electronic states, 2 runs (64 to 69 atoms): 124 to 382 s each on 16 vCPUs (AMD EPYC, Intel Xeon).", "rev-vdW-DF2 force constants of an adsorbate by finite differences in the DFT code (69 atoms): 1,141 s on 16 vCPUs (Intel Xeon)."]}